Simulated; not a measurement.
{"formula": "Ta7B4C4", "space_group": "Immm", "property": "optical response and colour of a metal", "method": {"name": "r²SCAN", "program": "dft", "known_error": "In our tests on 21 metals, its reflectance near 633 nm missed the measured one by 4 percentage points in the median, but by 19 to 28 in copper, TiN and AuAl₂, and in an earlier test by 38 in VN."}, "notes": ["The spectrum is that of independent particles, without local fields or spin–orbit coupling. The free electrons' damping isn't calculated, but taken as 0.1 eV. The transitions between bands are smeared by 0.1 eV, and their lifetimes, which would smooth peaks and dips, are left out.", "A reflectance is a flat surface's at normal incidence, and the colour is that of its mirror reflection in daylight. They and ε are means over polarisations. The film is free-standing and has that mean ε, and the sunlight is AM1.5G. The sphere is far smaller than the wavelength, and a value for a range is a mean over photon energy. The dip is the lowest clear local minimum from 390 to 750 nm, and its place is only rough.", "The lowest plasmon is taken as the first energy at which ε₁ rises through zero with an ε₂ under 2, or under 5 if that zero is sharp. The strongest peak of energy loss can lie far higher. Over 8 eV ε₁ often grazes zero, so the plasmon can be many eV wide, and another zero could have counted. Its energy hasn't been tested against measurement."], "values": {"unscreened_plasma_energy_of_free_electrons_eV": 4.11, "least_unscreened_plasma_energy_over_polarisations_eV": 1.97, "polarisation_of_plasmon_and_onset": "along a", "lowest_plasmon_eV": 23.79, "interband_onset_eV": null, "reflectance_percent": {"450 nm": 56, "550 nm": 55, "633 nm": 53, "650 nm": 53}, "permittivity_at_633_nm": {"ε1": 12, "ε2": 31}, "dip_in_reflectance": {"wavelength_nm": 720, "reflectance_percent": 52}, "interband_ε2": {"0.5 eV": 45, "0.75 eV": 32, "1 eV": 28, "1.25 eV": 24, "1.5 eV": 23, "2 eV": 31, "3 eV": 17, "5 eV": 11}, "colour_CIELAB": {"L*": 79, "a*": -2, "b*": 0, "C*": 2}, "sunlight_absorbed_by_an_opaque_piece_percent": 43, "daylight_through_a_10_nm_film_percent": 15, "width_of_hyperbolic_range_eV": 0.0, "absorption_of_a_small_sphere_in_water_um2_per_um3": {"400 to 700 nm": 11, "700 to 1350 nm": 4.9}, "mean_interband_ε2_from_800_to_2500_nm": 29}, "structure": {"cell": {"a": 3.138, "b": 3.208, "c": 32.085}, "sites": [["Ta", "2a", 0, 0, 0], ["Ta", "4j", 0.5, 0, 0.0816], ["Ta", "4j", 0.5, 0, 0.2141], ["Ta", "4j", 0.5, 0, 0.3537], ["B", "4i", 0, 0, 0.4716], ["B", "4j", 0.5, 0, 0.4417], ["C", "4j", 0.5, 0, 0.1476], ["C", "4j", 0.5, 0, 0.2848]], "relaxed_in": "r²SCAN", "starting_structure": "a calculated one, made by putting other elements into a structure from the Materials Project or the Crystallography Open Database and relaxing it with the learned potential PET-OMat"}, "ground_state": {"method": "r²SCAN", "program": "dft", "energy_above_hull_meV_per_atom": 0, "magnetic_order": "none"}, "notes_on_the_results": {"notes": ["The free electrons' plasma energy is 4.11 eV (4.9 along a, 4.8 along b and 2.0 along c). The plasmon is given for light polarised along a, where the crystal conducts best. That polarisation's ε₁ first rises through zero at 1.20 eV, but with an ε₂ of 18 that is too damped to count as a plasmon. The lowest zero that is sharp, or has little loss, is the plasmon at 23.79 eV.", "Up to 8 eV, the mean ε₂ of the transitions between bands has a local peak of 31 at 2.0 eV. For light polarised along a, the ε₂ of the transitions between bands is already over 1 at 0.3 eV, the lowest energy that is looked at, so no onset is given. A clear window, in which it stays under 1 just above the plasmon, is looked for only where the plasmon lies under 5 eV.", "At 633 nm, by axis, ε is 8.2 + 20i along a, 7.4 + 17i along b and 20 + 57i along c. Depending on the polarisation, it reflects 49% along a, 46% along b and 66% along c, a contrast of 20 points.", "The absorption of a small sphere of it in water has no strong, clear peak between 0.5 and 5 eV, but rises to 38 μm² per μm³ by 5 eV. The sphere's plasmon needs ε₁ near −3.5 and a small ε₂.", "From 2.22 eV to 3.86 eV, ε₁ is negative for one polarisation and positive for another, and that is the widest of several such stretches. But to count as hyperbolic it has to be larger in size than ε₂ in both, and no such range is 0.05 eV wide. Within that stretch it comes nearest at 2.39 eV, where ε is 8.0 + 20i along a, 10 + 19i along b and −23 + 42i along c."]}, "run_times": {"this_property": ["r²SCAN single point with independent-particle optics (15 atoms, 400 k-points, 100-point k-mesh for the optics, 152 bands, k·p interpolation between the k-points): 2.0 min on 4 vCPUs (AMD EPYC)."]}}